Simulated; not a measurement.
{"formula": "KPO2F2", "space_group": "Pnma", "property": "refractive index and optical absorption", "method": {"name": "r²SCAN by independent particles, moved to HSE06's gap, without excitons, local fields, phonons or spin–orbit coupling", "program": "dft", "known_error": "In our tests on 54 crystals with direct gaps over 1.2 eV, it missed the refractive index measured below the gap by 3% on average, while Abbe numbers were about a quarter too high, and absorption near the edge was often only half the measured."}, "notes": ["The onsets share the error of HSE06's gap. In our tests on 19 crystals other than halides to which it gave over 6 eV, HSE06 missed the measured gap, mostly an edge of absorption, by 0.65 eV on average, and was usually too narrow.", "The remaining notes are on the crystal's structure and ground state.", "The gap in r²SCAN is typically 20 to 30% too narrow, by our tests."], "values": {"refractive_index_at_long_wavelengths": 1.44, "electronic_permittivity": 2.09, "refractive_index_at_589_nm": 1.45, "refractive_index_at_589_nm_by_polarisation": {"along a": 1.43, "along b": 1.48, "along c": 1.44}, "birefringence_at_long_wavelengths": 0.051, "birefringence_at_589_nm": 0.053, "abbe_number": 94, "onset_of_direct_absorption_at_1_per_μm_eV": 8.09, "onset_above_band_gap_eV": 0.72, "onset_of_direct_absorption_at_10_per_μm_eV": 9.33, "direct_absorption_at_589_nm_per_μm": 0, "efficiency_of_an_ideal_solar_cell_0.5_μm_thick_by_direct_absorption_percent": 0.0}, "structure": {"cell": {"a": 7.803, "b": 6.218, "c": 7.624}, "sites": [["K", "4c", 0.145, 0.25, 0.1396], ["P", "4c", 0.1012, 0.25, 0.6902], ["O", "8d", 0.1039, 0.0419, 0.7834], ["F", "4c", 0.2492, 0.25, 0.5501], ["F", "4c", 0.4479, 0.25, 0.9442]], "relaxed_in": "r²SCAN", "starting_structure": "a measured one from the Crystallography Open Database"}, "ground_state": {"method": "r²SCAN", "program": "dft", "energy_above_hull_meV_per_atom": 4, "magnetic_order": "none"}, "notes_on_the_results": {"notes": ["Every transition is moved up by 1.15 eV, which makes the least direct gap 7.42 eV, as in HSE06. The band gap in HSE06 is 7.38 eV, and without phonons nothing is absorbed between the two.", "The transition across r²SCAN's least direct gap, at Γ, is forbidden or nearly so: its Kane energy 2|p|²/m is under 0.01 eV. The first transition at that point whose mean Kane energy is 1 eV or more lies 1.14 eV higher.", "Direct absorption that is under 1 per μm, but can still matter in a thick piece, begins at the least direct gap of 7.42 eV.", "Some polarisation reaches 1 per μm at 7.55 eV, and at 8.77 eV all of them do, a spread of 1.22 eV. By axis, it is first reached at 8.54 eV along a, 7.55 eV along b and 8.77 eV along c.", "Up to 14 eV, the mean ε₂, smoothed, has peaks of 2.2 at 11.3 eV and 2.4 at 12.2 eV."]}, "run_times": {"this_property": ["HSE06 single point with band energies (24 atoms, 3×3×3 k-mesh, bands at 8 k-points): 28 s on 16 vCPUs (AMD EPYC).", "r²SCAN single point with independent-particle optics, 2 runs (24 atoms, 48 k-points): 44 s (1 k-point for the optics, 52 empty bands) and 8.3 min (83 empty bands) on 4 vCPUs (AMD EPYC).", "Together these used 43 vCPU-minutes."]}}